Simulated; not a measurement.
{"formula": "CrPdPt4", "space_group": "Pmmm", "property": "plasma frequency and Fermi velocity", "method": {"name": "r²SCAN", "program": "The DFT code and BoltzTraP2 26.3.1", "known_error": "In our tests on 28 metals, its plasma frequencies missed the measured ones by 13% in the median and were mostly too high, most of all in the magnets Fe and FeSn, at 1.7 and 2.6 times the measured."}, "notes": ["BoltzTraP2 interpolated the bands from 3504 irreducible k-points. The sums over the Fermi surface are at 300 K, without spin–orbit coupling. The plasma frequency is Drude's, unscreened. All electrons are taken to have one mean free path λ, which isn't calculated. Correlations that make electrons heavier are left out.", "These are the figures of the magnetic order that is given, and can change much with that order.", "The remaining notes are on the crystal's structure and ground state.", "r²SCAN puts the magnetic metals Cr, Fe and Co too low in energy beside many of their compounds, so one that has been made can seem unstable, most of all where that element is among its competing phases.", "r²SCAN can give a metal moments that are too large, or that the real one lacks, and can choose the wrong order."], "structure": {"cell": {"a": 2.753, "b": 3.91, "c": 8.311}, "sites": [["Cr", "1a", 0, 0, 0], ["Pd", "1h", 0.5, 0.5, 0.5], ["Pt", "2q", 0, 0, 0.3298], ["Pt", "2t", 0.5, 0.5, 0.1607]], "relaxed_in": "r²SCAN", "starting_structure": "a calculated one from the Alexandria database"}, "values": {"plasma_frequency_eV": 3.97, "rms_fermi_velocity_1e5_m_per_s": 2.64, "resistivity_times_mean_free_path_1e-16_ohm_m2": 9.88, "lowest_plasma_frequency_eV": 3.39, "highest_plasma_frequency_eV": 4.5, "resistivity_times_mean_free_path_along_best_axis_1e-16_ohm_m2": 8.49, "resistivity_times_mean_free_path_along_worst_axis_1e-16_ohm_m2": 11.3}, "ground_state": {"method": "r²SCAN", "program": "dft", "energy_above_hull_meV_per_atom": 46, "magnetic_order": "antiferromagnetic"}, "notes_on_the_results": {"notes": ["The plasma frequency is 4.50 eV along a, 3.94 along c and 3.39 along b, with a root mean square of 3.97. On their own k-mesh, these sums have 1.29 states per eV and atom at the Fermi level.", "The resistivity times λ is 8.49 × 10⁻¹⁶ Ω m² along a, 10.3 along c and 11.3 along b, with a harmonic mean of 9.88."]}, "run_times": {"this_property": ["r²SCAN single point with band energies, 21 runs (12 atoms, 504 k-points, spin-polarised): from 29 s (bands at 84 k-points) to 55 s (bands at 320 k-points) on 16 vCPUs (AMD EPYC), summing to 15 min.", "BoltzTraP2, band interpolation and Boltzmann transport, 4 runs (12 atoms): from 6 s (30 bands, 84 irreducible k-points) to 22 s (30 bands, 1,296 irreducible k-points) on 4 vCPUs (AMD EPYC), summing to 45 s.", "BoltzTraP2, band interpolation and Boltzmann transport (12 atoms, 30 bands, 3,504 irreducible k-points): 56 s on 32 vCPUs (Intel Xeon).", "Together these used 4.5 vCPU-hours."]}}